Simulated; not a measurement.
{"formula": "Hf4AuSb", "space_group": "C2/m", "property": "optical response and colour of a metal", "method": {"name": "r²SCAN", "program": "dft", "known_error": "In our tests on 21 metals, its reflectance near 633 nm missed the measured one by 4 percentage points in the median, but by 19 to 28 in copper, TiN and AuAl₂, and in an earlier test by 38 in VN."}, "notes": ["The spectrum is that of independent particles, without local fields or spin–orbit coupling. The free electrons' damping isn't calculated, but taken as 0.1 eV. The transitions between bands are smeared by 0.1 eV, and their lifetimes, which would smooth peaks and dips, are left out.", "A reflectance is a flat surface's at normal incidence, and the colour is that of its mirror reflection in daylight. They and ε are means over polarisations. The film is free-standing and has that mean ε, and the sunlight is AM1.5G. The sphere is far smaller than the wavelength, and a value for a range is a mean over photon energy.", "The lowest plasmon is taken as the first energy at which ε₁ rises through zero with an ε₂ under 2, or under 5 if that zero is sharp. The strongest peak of energy loss can lie far higher. Over 8 eV ε₁ often grazes zero, so the plasmon can be many eV wide, and another zero could have counted. Its energy hasn't been tested against measurement."], "values": {"unscreened_plasma_energy_of_free_electrons_eV": 3.64, "least_unscreened_plasma_energy_over_polarisations_eV": 2.71, "polarisation_of_plasmon_and_onset": "in the direction in which the crystal conducts best", "lowest_plasmon_eV": 16.52, "interband_onset_eV": null, "reflectance_percent": {"450 nm": 49, "550 nm": 51, "633 nm": 51, "650 nm": 52}, "permittivity_at_633_nm": {"ε1": 4.2, "ε2": 21}, "interband_ε2": {"0.5 eV": 26, "0.75 eV": 27, "1 eV": 27, "1.25 eV": 25, "1.5 eV": 27, "2 eV": 20, "3 eV": 17, "5 eV": 9.3}, "colour_CIELAB": {"L*": 76, "a*": 0, "b*": 1, "C*": 1}, "sunlight_absorbed_by_an_opaque_piece_percent": 47, "daylight_through_a_10_nm_film_percent": 22, "width_of_hyperbolic_range_eV": 0.0, "absorption_of_a_small_sphere_in_water_um2_per_um3": {"400 to 700 nm": 13, "700 to 1350 nm": 4.6}, "mean_interband_ε2_from_800_to_2500_nm": 27}, "structure": {"cell": {"a": 4.987, "b": 10.207, "c": 4.956, "beta": 93.47}, "sites": [["Hf", "4g", 0, 0.3361, 0], ["Hf", "4h", 0, 0.1625, 0.5], ["Au", "2a", 0, 0, 0], ["Sb", "2d", 0, 0.5, 0.5]], "relaxed_in": "r²SCAN", "starting_structure": "a calculated one from the Alexandria database"}, "ground_state": {"method": "r²SCAN", "program": "dft", "energy_above_hull_meV_per_atom": 96, "magnetic_order": "none"}, "notes_on_the_results": {"notes": ["The free electrons' plasma energy is 3.64 eV (4.3 at 38° from a, 3.7 at 35° from c and 2.7 along b). The plasmon is given for light polarised in the direction in which the crystal conducts best. That polarisation's ε₁ first rises through zero at 0.90 eV, but with an ε₂ of 23 that is too damped to count as a plasmon. The lowest zero that is sharp, or has little loss, is the plasmon at 16.52 eV.", "For light polarised in the direction in which the crystal conducts best, the ε₂ of the transitions between bands is already over 1 at 0.3 eV, the lowest energy that is looked at, so no onset is given. A clear window, in which it stays under 1 just above the plasmon, is looked for only where the plasmon lies under 5 eV.", "At 633 nm, depending on the polarisation, the reflectance runs from 47 to 54%, a contrast of 7 points.", "The absorption of a small sphere of it in water has no strong, clear peak between 0.5 and 5 eV, but rises to 49 μm² per μm³ by 5 eV. The sphere's plasmon needs ε₁ near −3.5 and a small ε₂.", "From 3.24 eV to 5.62 eV, ε₁ is negative for one polarisation and positive for another, and that is the widest of several such stretches. But to count as hyperbolic it has to be larger in size than ε₂ in both, and no such range is 0.05 eV wide. Within that stretch it comes nearest at 4.58 eV, where ε is −1.9 + 9.7i at 16° from c and 1.9 + 9.6i at 13° from a."]}, "run_times": {"this_property": ["r²SCAN single point with independent-particle optics (6 atoms, 504 k-points, 252-point k-mesh for the optics, 127 bands, k·p interpolation between the k-points): 3.0 min on 4 vCPUs (Intel Xeon)."]}}